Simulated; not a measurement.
{"formula": "Y3Co4Ge4", "space_group": "Immm", "property": "magnetic ground state among collinear orders", "method": {"name": "r²SCAN", "program": "dft", "known_error": "On metals of V to Ni other than oxides and halides in our tests, it told rightly whether a magnet has a net moment or is an antiferromagnet in 82 of 96, made strong magnets' net moments 14% too large on average, and gave moments to 13 of 22 that have no magnetic order. Its competing phases and elements may have used any of our builds. Put on one zero, their energies agreed within 0.13 meV per atom in nine of ten, but about one magnetic run in fifty ended in another state."}, "notes": ["The moments are spins alone, and a site's is that within a sphere whose radius is about 0.4 of its atom's shortest bond.", "A label such as Y1 counts that element's sites, in the structure's order.", "Moments that are too large can reverse the polarisation's sign, as they do in iron.", "r²SCAN puts the magnetic metals Cr, Fe and Co too low in energy beside many of their compounds, so one that has been made can seem unstable, most of all where that element is among its competing phases.", "In our tests r²SCAN made most magnetic metals' net moments too large, a few by over half. A weak moment can be several times too large, and even a large one may not be real."], "caution": "Some of these results are doubtful; see the notes after them.", "values": {"magnetic_order": "ferromagnetic", "kind_of_order_is_decided_in_this_method": false, "net_moment_μB_per_formula_unit": 1.8, "magnetisation_T": 0.11, "site_moments_μB": {"Y1": -0.06, "Y2": -0.05, "Co1": -0.15, "Co2": 1.23}, "spin_polarisation_at_fermi_level_percent": -17, "list_of_orders": [{"order": "spins opposed in none of the Co2–Co2 pairs at 3.87 Å and all at 4.77 Å", "energy_meV_per_magnetic_atom": -0.1}, {"order": "parallel spins", "energy_meV_per_magnetic_atom": 0}, {"order": "spins opposed in all of the Co1–Co1 pairs at 2.80 Å, none of the Co2–Co2 pairs at 3.87 Å, none of the Co1–Co2 pairs at 4.13 Å and none of the Co2–Co2 pairs at 4.77 Å (0.5 to 1.2 μB on Co)", "energy_meV_per_magnetic_atom": 4.2}]}, "structure": {"cell": {"a": 3.868, "b": 4.062, "c": 24.061}, "sites": [["Y", "2a", 0, 0, 0], ["Y", "4j", 0.5, 0, 0.3512], ["Co", "4i", 0, 0, 0.2507], ["Co", "4j", 0.5, 0, 0.0991], ["Ge", "4i", 0, 0, 0.4476], ["Ge", "4j", 0.5, 0, 0.1975]], "relaxed_in": "r²SCAN", "starting_structure": "a calculated one from the Alexandria database"}, "ground_state": {"method": "r²SCAN", "program": "dft", "energy_above_hull_meV_per_atom": 65}, "notes_on_the_results": {"notes": ["By their coarse meshes of k-points, the list's energies can be several meV off.", "The polarisation is averaged over about 0.1 eV, and is negative since it favours the minority spin.", "The magnetic order is undecided, since the lowest states are too close to rank with confidence. One of them has opposed spins and no net moment, and the values are for another.", "This is the lowest state found from 11 collinear starts. The list's distances and energies, per magnetic atom, are from rougher runs with fewer k-points, on the structure relaxed from parallel spins. With the two compared states relaxed and with the full k-points, the best other state lies 1.1 meV per magnetic atom higher. The list leaves out further states, from +9.2 up. The atoms that count as magnetic here are half of the Co."]}}